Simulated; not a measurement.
{"title": "Bi in place of As, by its depth in GaAs(111)B-2×2", "sort": "surface segregation", "process": "epitaxy on GaAs from the vapour, or its doping, pretreatment or contamination", "equation": "Bi (deep) + As (shallow) → Bi (shallow) + As (deep)", "surface": "GaAs(111)B-2×2: one As trimer and one rest atom in each 2×2 unit. It is clean.", "series": [{"series": "surface segregation, as the dopant changes (its sublattice: anion sites; crystal: GaAs; face: (111)B-2×2; cover: none)", "what_changes": "the dopant", "here": "Bi"}, {"series": "surface segregation, as the face changes (dopant: Bi; its sublattice: anion sites; crystal: GaAs; cover: none)", "what_changes": "the face", "here": "(111)B-2×2"}], "method": {"slab": "The slab has 10 atomic layers, and was built at the bulk's r²SCAN+rVV10 lattice constants. Its lowest two layers are held, as is the underside's ending of H on three dangling bonds in four and AsH₃ on the fourth. The top's reconstruction and cover were chosen, and weren't tested against others. The dopant was relaxed from the lattice's sites. No other form, such as an interstitial, was searched for. For this record DFT relaxed all but the 45 held atoms of the slab's 150 (BiGa₆₀As₇₁H₁₈), in a periodic cell of 13.83 by 13.83 Å at 60° (1.66 nm²) that is 32.5 Å high.", "dft": "Plane-wave PAW DFT in our DFT code, with a cutoff of 510 eV (around which the plane waves fade out), a 2×2 mesh of k-points shifted from Γ by 0.5 and 0.5 of a step, Gaussian smearing of 0.02 eV and a dipole correction. Structures were converged on r²SCAN+rVV10's own forces, to 0.03 eV/Å unless a doubt says otherwise, by our optimiser, in which a learned potential only chooses the next point. Each energy is then a single point with a search for lower electronic states, magnetic ones included. The values in HSE06-D3(BJ), rev-vdW-DF2, RPBE and ωB97M-V are such single points on r²SCAN+rVV10's structures, and not those methods' own minima or saddles. RPBE has no dispersion term, so can put a state that dispersion binds, as it does a large adsorbed molecule, far too high.", "search": "Each slab was relaxed by DFT from the built lattice, with no search for rebuilt forms, so a lower form may exist."}, "known_errors": ["This sort of step missed our check against measurements. Against 6 measured segregation enthalpies on Si(001) and Ge(001), r²SCAN+rVV10 was off by 0.29 eV on average (53% of their mean size), and too low in 4. On the same structures the error was 0.30 eV (53%) in HSE06-D3(BJ), 0.26 eV (47%) in rev-vdW-DF2, 0.28 eV (51%) in RPBE. Of 9 differences over 0.3 eV between those cases, r²SCAN+rVV10 had the right sign in 8, and was off by 0.39 eV (72%) on average. The references are all one laboratory's, from growth that may not have reached equilibrium, and no compound was checked.", "On our structures, mostly of non-metals, VASP's single points repeated 133 of r²SCAN+rVV10's barriers to 0.008 eV on average (1% of their mean size), and 159 reaction energies to 0.012 eV (1%). A finer k-mesh moved such values by under 0.01 eV on average (under 1%), and by 0.17 eV at most.", "Segregation energies can depend more on the k-mesh than that average, where the dopant gives a carrier. A dopant can also give its carrier to the surface's own states, and its energy then needn't have levelled off by the deep reference's layer.", "Energies are electronic ones, extrapolated to no smearing, with no zero-point, thermal or entropy terms and no spin–orbit coupling. They hold for this slab and coverage, and the slab's size wasn't varied for this case."], "values": [{"quantity": "segregation energy to an adatom's place", "definition": "The neutral slab's energy with the Bi atom there, less that with it in the fifth atomic layer, so it's negative where the shallower site is favoured. There is one Bi atom to 166 Å² of the face, so neither state is the dilute bulk's. Where a layer has several such sites, the lowest counts.", "eV": {"r²SCAN+rVV10": -1.23, "HSE06-D3(BJ)": -1.1, "rev-vdW-DF2": -1.16, "RPBE": -1.26, "ωB97M-V": -1.12}, "agreement": "The slab's 4 methods with dispersion agree on the sign, and span 0.13 eV, or 11% of r²SCAN+rVV10's value. RPBE, without dispersion, has the same sign as r²SCAN+rVV10."}, {"quantity": "segregation energy to the top atomic layer (a site that bears an adatom)", "definition": "As for the value before, at this site.", "eV": {"r²SCAN+rVV10": -0.31, "HSE06-D3(BJ)": -0.25, "rev-vdW-DF2": -0.26, "RPBE": -0.27, "ωB97M-V": -0.26}, "agreement": "The slab's 4 methods with dispersion agree on the sign, and span 0.06 eV, or 19% of r²SCAN+rVV10's value. RPBE, without dispersion, has the same sign as r²SCAN+rVV10."}, {"quantity": "segregation energy to the top atomic layer (a threefold site)", "definition": "As for the value before, at this site.", "eV": {"r²SCAN+rVV10": -0.64, "HSE06-D3(BJ)": -0.62, "rev-vdW-DF2": -0.61, "RPBE": -0.58, "ωB97M-V": -0.63}, "agreement": "The slab's 4 methods with dispersion agree on the sign, and span 0.03 eV, or 5% of r²SCAN+rVV10's value. RPBE, without dispersion, has the same sign as r²SCAN+rVV10."}, {"quantity": "segregation energy to the third atomic layer", "definition": "As for the value before, at this site.", "eV": {"r²SCAN+rVV10": -0.07, "HSE06-D3(BJ)": -0.06, "rev-vdW-DF2": -0.06, "RPBE": -0.07, "ωB97M-V": -0.05}, "agreement": "The slab's 4 methods with dispersion agree on the sign, and span 0.02 eV. RPBE, without dispersion, has the same sign as r²SCAN+rVV10."}], "states": {"about": "All of these are r²SCAN+rVV10's, unless a key names another method. An atom's number is its place in the cell, and a bonded neighbour is any atom within about 1.3 times the sum of the covalent radii, which at a saddle can be a mere contact. Bader's charges are left out where their basins were doubtful, and on a slab with covalent bonds between like atoms, where their signs can mislead. Löwdin's are on another scale, and are too positive by the electrons that their orbitals miss, as their mean shows. A slab's gap and edges are those of the whole thin slab at its k-points, surface states and underside included, so they aren't the material's own. Those points omit Γ, so they can overstate even the slab's gap, and serve only to compare states. The dipole is the whole cell's, and is positive where its positive end is on top.", "each": [{"state": "Bi in an adatom's place", "formula": "BiGa₆₀As₇₁H₁₈", "forms_relaxed_by_dft": 1, "bonded_neighbours_Å": {"Bi147": "As7 2.71, As146 2.76, As145 2.76"}, "loewdin_charges_e": {"Bi147": 0.35, "mean of all atoms": 0.03}, "gap_eV": {"r²SCAN+rVV10": 1.71, "HSE06-D3(BJ)": 2.09}, "band_edges_from_the_vacuum_eV": {"r²SCAN+rVV10": {"highest_filled": -5.08, "lowest_empty": -3.38}, "HSE06-D3(BJ)": {"highest_filled": -5.25, "lowest_empty": -3.16}}, "dipole_e_Å": -1.41, "positions_Å": "As7 8.09 5.96 22.69; As145 8.64 2.51 25.05; As146 10.80 3.75 25.05; Bi147 8.49 5.26 25.28"}, {"state": "Bi in the top atomic layer (a site that bears an adatom)", "formula": "BiGa₆₀As₇₁H₁₈", "forms_relaxed_by_dft": 1, "bonded_neighbours_Å": {"Bi7": "Ga18 2.65, Ga19 2.71, Ga21 2.71, As147 2.73"}, "loewdin_charges_e": {"Bi7": 0.27, "mean of all atoms": 0.03}, "gap_eV": {"r²SCAN+rVV10": 1.66, "HSE06-D3(BJ)": 2.03}, "band_edges_from_the_vacuum_eV": {"r²SCAN+rVV10": {"highest_filled": -5.24, "lowest_empty": -3.58}, "HSE06-D3(BJ)": {"highest_filled": -5.41, "lowest_empty": -3.38}}, "dipole_e_Å": -1.57, "positions_Å": "Bi7 8.08 5.98 22.90; Ga18 9.26 3.92 21.72; Ga19 5.48 5.83 22.14; Ga21 9.51 8.15 22.13; As147 8.67 4.95 25.36"}, {"state": "Bi in the top atomic layer (a threefold site)", "formula": "BiGa₆₀As₇₁H₁₈", "forms_relaxed_by_dft": 1, "bonded_neighbours_Å": {"Bi5": "Ga15 2.68, Ga19 2.68, Ga17 2.68"}, "loewdin_charges_e": {"Bi5": 0.1, "mean of all atoms": 0.03}, "gap_eV": {"r²SCAN+rVV10": 1.68, "HSE06-D3(BJ)": 2.06}, "band_edges_from_the_vacuum_eV": {"r²SCAN+rVV10": {"highest_filled": -5.17, "lowest_empty": -3.49}, "HSE06-D3(BJ)": {"highest_filled": -5.34, "lowest_empty": -3.28}}, "dipole_e_Å": -1.52, "positions_Å": "Bi5 4.61 3.99 23.68; Ga15 5.71 2.08 22.15; Ga17 2.41 3.99 22.15; Ga19 5.71 5.90 22.15"}, {"state": "Bi in the third atomic layer", "formula": "BiGa₆₀As₇₁H₁₈", "forms_relaxed_by_dft": 2, "bonded_neighbours_Å": {"Bi31": "Ga45 2.65, Ga41 2.65, Ga43 2.65, Ga19 2.70"}, "loewdin_charges_e": {"Bi31": 0.18, "mean of all atoms": 0.03}, "gap_eV": {"r²SCAN+rVV10": 1.63, "HSE06-D3(BJ)": 2.01}, "band_edges_from_the_vacuum_eV": {"r²SCAN+rVV10": {"highest_filled": -5.17, "lowest_empty": -3.54}, "HSE06-D3(BJ)": {"highest_filled": -5.34, "lowest_empty": -3.33}}, "dipole_e_Å": -1.55, "positions_Å": "Ga19 5.66 5.81 22.45; Bi31 5.77 5.99 19.76; Ga41 6.93 3.86 18.69; Ga43 3.34 5.94 18.69; Ga45 7.00 8.13 18.80"}, {"state": "Bi in the fifth atomic layer", "formula": "BiGa₆₀As₇₁H₁₈", "forms_relaxed_by_dft": 2, "bonded_neighbours_Å": {"Bi57": "Ga67 2.64, Ga71 2.64, Ga69 2.64, Ga45 2.66"}, "loewdin_charges_e": {"Bi57": 0.2, "mean of all atoms": 0.03}, "gap_eV": {"r²SCAN+rVV10": 1.61, "HSE06-D3(BJ)": 1.99}, "band_edges_from_the_vacuum_eV": {"r²SCAN+rVV10": {"highest_filled": -5.17, "lowest_empty": -3.56}, "HSE06-D3(BJ)": {"highest_filled": -5.33, "lowest_empty": -3.35}}, "dipole_e_Å": -1.55, "positions_Å": "Ga45 6.91 7.99 19.08; Bi57 6.91 7.99 16.42; Ga67 8.15 5.86 15.47; Ga69 4.46 7.99 15.43; Ga71 8.15 10.12 15.48"}]}, "run_times": ["r²SCAN+rVV10 relaxation in our DFT code, with the learned potential PET-MAD choosing the steps, 7 runs (150 atoms): 136 to 225 s each on 32 vCPUs (AMD EPYC, Intel Xeon).", "r²SCAN+rVV10 single point in our DFT code, with a search for lower electronic states, 7 runs (150 atoms): 203 to 652 s each on 32 vCPUs (AMD EPYC, Intel Xeon).", "rev-vdW-DF2 single point in our DFT code, with a search for lower electronic states, 5 runs (150 atoms): 153 to 583 s each on 32 vCPUs (AMD EPYC, Intel Xeon).", "RPBE single point in our DFT code, with a search for lower electronic states, 5 runs (150 atoms): 128 to 194 s each on 32 vCPUs (AMD EPYC).", "a run of our DFT code that needed more memory, 9 runs (150 atoms): 405 to 4,671 s each on 32 vCPUs (AMD EPYC, Intel Xeon).", "HSE06-D3(BJ) single point in our DFT code, with a search for lower electronic states, 5 runs (150 atoms): 55 to 57 s each on one H100.", "ωB97M-V single point in our DFT code, with a search for lower electronic states, 5 runs (150 atoms): 179 to 183 s each on one H100."]}